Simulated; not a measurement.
{"formula": "Ba2CaMgAl2F14", "space_group": "C2/c", "property": "surface energy and band edges", "of": {"face": "(0 0 1)", "terminations": ["F, with Mg at 0.34 Å beneath it as cut", "F, with F at 0.40 Å and BaAlF at 1.00 Å beneath it as cut"]}, "method": {"name": "r²SCAN on a slab, with HSE06 for the band edges that are marked so", "program": "dft", "known_error": "In our tests on ten faces, ionisation energies were on average 0.4 eV off in HSE06 and 0.8 in r²SCAN, and up to 1.1 and 1.7 too low (MgO), and seven faces' affinities 0.3 and 0.4 eV off on average, and up to 0.9 and 1.2; the surface energy is untested."}, "notes": ["The band edges are the crystal's own, and leave out the face's states in the gap, which either side may hold.", "The cut breaks 14.2 Ba–F (2.79 to 2.98 Å), 5.7 Mg–F (1.95 to 2.04 Å) and 2.8 Al–F (1.80 Å) bonds per nm², for the two new faces together.", "The slab's two sides differ, so its energy and stress are their means, and any pair of numbers is in the order of the terminations.", "The slab is bare and stoichiometric. A learned potential (PET-OMat) chose its cut and starting positions, from which r²SCAN relaxed it, with its middle held. A reconstruction may have been missed.", "The remaining notes are on the crystal's structure and ground state.", "The gap of a halide in r²SCAN is typically 25 to 35% too narrow, by our tests."], "caution": "Some of these results are doubtful; see the notes after them.", "structure": {"cell": {"a": 13.57, "b": 5.198, "c": 14.58, "beta": 92.08}, "sites": [["Ba", "8f", 0.192, 0.4618, 0.1179], ["Ca", "4e", 0, 0.938, 0.25], ["Mg", "4a", 0, 0, 0], ["Al", "8f", 0.116, 0.4949, 0.3785], ["F", "8f", 0.0072, 0.4403, 0.6592], ["F", "8f", 0.0663, 0.0522, 0.1192], ["F", "8f", 0.0783, 0.3124, 0.4765], ["F", "8f", 0.1124, 0.2114, 0.9492], ["F", "8f", 0.1271, 0.218, 0.3063], ["F", "8f", 0.1587, 0.3017, 0.7847], ["F", "8f", 0.2406, 0.459, 0.422]], "relaxed_in": "r²SCAN", "starting_structure": "a measured one from the Crystallography Open Database", "slab": {"atoms": 80, "thickness_A": 29.1, "surface_cell": {"a": 5.2, "b": 7.27, "gamma": 111.0}}}, "values": {"mean_surface_energy_J_per_m2": 0.79, "ionisation_energy_eV": [9.02, 9.07], "electron_affinity_eV": [0.59, 0.64], "ionisation_energy_hse06_eV": [10.13, 10.17], "electron_affinity_hse06_eV": [0.37, 0.42], "filled_surface_states_above_valence_top_eV": 0.51, "empty_surface_states_below_conduction_bottom_eV": 0.63, "mean_tensile_surface_stress_averaged_over_directions_N_per_m": 0.2, "outer_atoms_move_out_from_slab_middle_A": [{"F": -0.04}, {"F": -0.12}]}, "ground_state": {"method": "r²SCAN", "program": "dft", "energy_above_hull_meV_per_atom": 0, "magnetic_order": "none"}, "notes_on_the_results": {"notes": ["Relaxing moves F atoms by up to 1.0 Å, so the values are of a face that has rearranged, and may no longer end as it was cut.", "The lowest of the face's empty states lies only 1.22 eV under the lower of the two vacuum levels. If it's on that side, it may reach well outside the face.", "The gap is wider than any in our tests, so the band edges may be off by more than in those.", "Another cut of this face gives 0.71 J/m², as the mean of its two sides."]}, "run_times": {"this_property": ["The learned potential PET-OMat, first guess at the structure, which DFT may not use (40 atoms): 12 s on 4 vCPUs (AMD EPYC).", "The learned potential PET-OMat, screening and relaxations of candidate slabs, 4 runs: from 1.9 min (at most 128 atoms, 1 face) to 17 min (at most 128 atoms, 13 faces) on 16 vCPUs (AMD EPYC), summing to 34 min.", "r²SCAN relaxation in a fixed cell, 9 runs (cell with vacuum): from 19 s (40 atoms, 12 k-points, 6 steps) to 5.1 min (200 atoms, 4 k-points, 6 steps) on 16 vCPUs, summing to 21 min.", "r²SCAN relaxation in a fixed cell (120 atoms, 4 k-points, cell with vacuum, 6 steps): 7 s on one H100 GPU.", "r²SCAN single point, 5 runs: from 55 s (40 atoms, 6 k-points, cell with vacuum) to 5.1 min (120 atoms, 4 k-points, cell with vacuum) on 4 vCPUs, summing to 12 min.", "r²SCAN single point, 16 runs: from 10 s (80 atoms, 4 k-points, cell with vacuum) to 2.6 min (200 atoms, 4 k-points, cell with vacuum) on 16 vCPUs, summing to 18 min.", "r²SCAN single point with band energies, 5 runs (cell with vacuum): from 67 s (80 atoms, 12 k-points, bands at 29 k-points) to 15 min (200 atoms, 4 k-points, bands at 14 k-points) on 16 vCPUs, summing to 39 min.", "r²SCAN single point with band energies, 2 runs (40 atoms, bands at 1 k-point): 26 s (12 k-points) and 27 s (15 k-points) on 4 vCPUs (Intel Xeon).", "HSE06 single point (40 atoms, 12 k-points): 22 s on 16 vCPUs (AMD EPYC).", "HSE06 single point, 5 runs (cell with vacuum): from 45 s (80 atoms, 3 k-points) to 3.8 min (120 atoms, 2 k-points) on 16 vCPUs, summing to 9.8 min.", "Together these used 34 vCPU-hours and 7 s of an H100.", "These runs were for 5 cuts of its faces together."]}}